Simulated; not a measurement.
{"formula": "La6Ru2RhPt", "space_group": "R3", "property": "Bader charges", "method": {"name": "r²SCAN, with Bader's analysis of the density", "program": "our DFT code", "known_error": "In our tests on over 100 crystals, our DFT code's and VASP's mean charges of an element differed by 0.01 e in the median, and by about 0.3 e at most, in perchlorates, where our DFT code's match a calculation with all the electrons."}, "notes": ["A Bader charge is not an oxidation state: in a salt it's usually smaller, and in an alloy it also counts how the atoms share the space.", "Our own script averages the atoms' charges, and gives any maximum of the density on a bond between two like atoms of a non-metal or metalloid to those atoms.", "Electrons between the atoms, as in an electride, count as an atom's unless the density has a maximum there.", "The values leave out spin–orbit coupling."], "structure": {"cell": {"a": 7.206, "c": 19.683}, "sites": [["La", "9b", 0.0005, 0.3266, 0], ["La", "9b", 0.0121, 0.6763, 0.1685], ["Ru", "3a", 0, 0, 0.0877], ["Ru", "3a", 0, 0, 0.5892], ["Rh", "3a", 0, 0, 0.2485], ["Pt", "3a", 0, 0, 0.7502]], "relaxed_in": "r²SCAN", "starting_structure": "a calculated one from the Alexandria database"}, "values": {"mean_charges_e": {"La": 1.14, "Ru": -1.71, "Rh": -1.67, "Pt": -1.73}, "mean_basin_volumes_Å3": {"La": 27.8, "Ru": 31.8, "Rh": 31.0, "Pt": 33.5}}, "ground_state": {"method": "r²SCAN", "program": "our DFT code", "energy_above_hull_meV_per_atom": 60, "magnetic_order": "none"}, "run_times": {"this_property": ["Our DFT code, r²SCAN single point with Bader charges (10 atoms, 7×7×7 k-mesh): 20 s on 16 vCPUs (AMD EPYC)."]}}